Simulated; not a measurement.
{"formula": "NaSr2OsO6", "space_group": "P2_1/c", "property": "Bader charges", "method": {"name": "r²SCAN, with Bader's analysis of the density", "program": "our DFT code", "known_error": "In our tests on over 100 crystals, our DFT code's and VASP's mean charges of an element differed by 0.01 e in the median, and by about 0.3 e at most, in perchlorates, where our DFT code's match a calculation with all the electrons."}, "notes": ["A Bader charge is not an oxidation state: in a salt it's usually smaller, and in an alloy it also counts how the atoms share the space.", "Our own script averages the atoms' charges, and gives any maximum of the density on a bond between two like atoms of a non-metal or metalloid to those atoms.", "Electrons between the atoms, as in an electride, count as an atom's unless the density has a maximum there.", "The values leave out spin–orbit coupling.", "The remaining notes are on the crystal's structure and ground state.", "Without a U, r²SCAN can turn an insulating oxide or halide with moments into a metal.", "The magnetic orders were compared without spin–orbit coupling, which is strong on Os, and can change which is lowest.", "r²SCAN can give a metal moments that are too large, or that the real one lacks, and can choose the wrong order."], "caution": "The crystal's structure or ground state is in some doubt; see the notes after the results.", "values": {"mean_charges_e": {"Na": 0.87, "Sr": 1.65, "Os": 2.75, "O": -1.15}, "mean_basin_volumes_Å3": {"Na": 7.2, "Sr": 16.5, "Os": 9.2, "O": 14.1}}, "structure": {"cell": {"a": 5.665, "b": 5.828, "c": 9.935, "beta": 125.24}, "sites": [["Na", "2a", 0, 0, 0], ["Sr", "4e", 0.2567, 0.0521, 0.7462], ["Os", "2d", 0.5, 0, 0.5], ["O", "4e", 0.1967, 0.0221, 0.273], ["O", "4e", 0.2635, 0.6801, 0.0371], ["O", "4e", 0.3697, 0.2347, 0.042]], "relaxed_in": "r²SCAN", "starting_structure": "a calculated one from the Open Quantum Materials Database"}, "ground_state": {"method": "r²SCAN", "program": "our DFT code", "energy_above_hull_meV_per_atom": 0, "magnetic_order": "ferromagnetic"}, "notes_on_the_results": {"notes": ["The remaining notes are on the crystal's structure and ground state.", "Learned potentials relaxed some other structures of this formula and put them higher, and DFT didn't calculate them, so one may still be lower."]}, "run_times": {"this_property": ["Our DFT code, r²SCAN single point with Bader charges (20 atoms, 336 k-points, spin-polarised): 90 s on 16 vCPUs (AMD EPYC)."]}}